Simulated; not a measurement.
{"material": "amorphous Zn₀.₈Ta₀.₂O₁.₃ on InSb", "family": "amorphous insulators on silicon, germanium and other cubic channels", "design": {"channel": "InSb", "host": "Zn", "guest": "Ta", "share": 0.2, "nitrogen": 0}, "what": "one periodic stack of amorphous Zn₀.₈Ta₀.₂O₁.₃ and InSb(001), with two interfaces", "formula": "In48Ta18Zn72O129Sb40", "method": "A stack is periodic, with two abrupt interfaces on InSb(001), and has no native oxide, interlayer, hydrogen or fixed charge. Both of the channel's faces end in In. The insulator has just enough extra anions to take the electrons of the faces' cut bonds. The insulator was melted and quenched between the faces by the learned potential PET-MAD, with every mass set to 25 u, under restraints that keep the channel whole, its back bonds free of anions, the anions apart and the film unpolarised. Then r²SCAN relaxed it for up to about eight steps at one k-point, with the channel's inner planes held, and lined up the two sides by the potentials at their atoms. The insulator's edges are medians over 6 cells of the glass alone, which PET-MAD quenched and r²SCAN relaxed. They are from PBE0 with 1/ε∞ of exact exchange, in one snapshot of PET-MAD's zero-point and 300 K vibrations. The channel's edges are HSE06's at r²SCAN's lattice, with the valence edge raised as spin–orbit coupling raises r²SCAN's. The code is our DFT code, but for the channel's lattice and spin–orbit shift and the glass's ε∞, which are VASP's.", "check_against_measurements": {"summary": "This method failed its check, against internal photoemission from one group on 12 channels and photoemission from seven groups on silicon. Between channels, a change in the insulator's conduction edge over the channel's valence edge was 0.68 eV off (root mean square), where 0.5 was allowed and predicting no change gives 0.70. A change of insulator was 0.69 eV off for electrons, against 0.64, and 0.87 for holes, against 0.92. Without silica, both were about twice as far off as predicting no change. Against internal photoemission, the conduction edges of insulators other than silica lay 0.5 eV too low on silicon, on average, and 0.5 eV too high on germanium. Barriers for holes were 0.7 eV too high on average, and Al₂O₃'s and HfO₂'s on silicon 0.9 to 2.3 eV too high. Nine of the alloy channels weren't compared, SiGe among them. The channel's gap, which the barrier for electrons subtracts, is unchecked, as are the density, the permittivity and the bonds.", "properties": {}}, "caveats": ["The potential feels no long-range field, and it sets where the ions near the interface end up, and so the interface's dipole. Melting eight pairs again in r²SCAN moved their mean barriers by up to 0.7 eV, and the standard errors leave that out.", "A stack has a gap if r²SCAN gives it over 0.3 eV at its one k-point. The others are averaged in, and the mean is unsound if they are the majority.", "By our own rule, a cell is partly crystallised if its cations' strongest Bragg peak is over half a perfect crystal's. Glassy ones have 0.15 to 0.4 of it, and some lie between.", "The hybrid's gaps of these glasses can miss those of real films by about 2 eV either way. Silica's is 9.9 eV against a measured 8.9 (Afanas'ev and Stesmans, 2000)."], "caution": "Some of these results are doubtful; see the notes after them.", "this_stack": {"electron_barrier_ev": 1.272, "hole_barrier_ev": 2.977, "r2scan_gap_at_one_k_point_ev": 0.983}, "mean_of_all_stacks": {"electron_barrier_ev": 1.442, "hole_barrier_ev": 2.807, "percent_with_a_gap": 100.0}, "partly_crystallised": false, "strongest_bragg_peak_of_the_cations": 0.164, "mean_atom_of_the_channel_faces": {"bonds_to_insulator_anions": 2.438, "bonds_to_insulator_cations": 0.188, "bonds_along_the_face": 0.0, "share_with_under_four_bonds": 0.0}, "largest_force_left_ev_angstrom": 0.032, "quench_ps": 15.9, "structure_from_learned_potential": {"lattice_angstrom": [[13.113, 0.0, 0.0], [0.0, 13.113, 0.0], [0.0, 0.0, 34.348]], "sites_fractional": [["In", 0.0142, 0.0238, 0.4596], ["In", 0.2522, 0.2098, 0.4825], ["In", 0.9898, 0.4659, 0.4774], ["In", 0.2633, 0.7994, 0.4917], ["In", 0.4964, 0.9629, 0.4613], ["In", 0.8145, 0.2502, 0.4902], ["In", 0.5036, 0.528, 0.4687], ["In", 0.7317, 0.7094, 0.4733], ["Sb", 0.1357, 0.3593, 0.4317], ["Sb", 0.3818, 0.1202, 0.4272], ["Sb", 0.1325, 0.8676, 0.4299], ["Sb", 0.3548, 0.6433, 0.4306], ["Sb", 0.6328, 0.3707, 0.4367], ["Sb", 0.8684, 0.1421, 0.4232], ["Sb", 0.6399, 0.8524, 0.4215], ["Sb", 0.8808, 0.609, 0.4301], ["In", 0.0071, 0.2606, 0.3798], ["In", 0.2498, 0.9977, 0.3814], ["In", 0.999, 0.7462, 0.3828], ["In", 0.2502, 0.5007, 0.3841], ["In", 0.5092, 0.261, 0.3837], ["In", 0.7486, 0.9999, 0.38], ["In", 0.4903, 0.7389, 0.3802], ["In", 0.742, 0.4923, 0.3831], ["Sb", 0.125, 0.125, 0.334], ["Sb", 0.375, 0.375, 0.334], ["Sb", 0.125, 0.625, 0.334], ["Sb", 0.375, 0.875, 0.334], ["Sb", 0.625, 0.125, 0.334], ["Sb", 0.875, 0.375, 0.334], ["Sb", 0.625, 0.625, 0.334], ["Sb", 0.875, 0.875, 0.334], ["In", 0.0, 0.0, 0.2863], ["In", 0.25, 0.25, 0.2863], ["In", 0.0, 0.5, 0.2863], ["In", 0.25, 0.75, 0.2863], ["In", 0.5, 0.0, 0.2863], ["In", 0.75, 0.25, 0.2863], ["In", 0.5, 0.5, 0.2863], ["In", 0.75, 0.75, 0.2863], ["Sb", 0.125, 0.375, 0.2386], ["Sb", 0.375, 0.125, 0.2386], ["Sb", 0.125, 0.875, 0.2386], ["Sb", 0.375, 0.625, 0.2386], ["Sb", 0.625, 0.375, 0.2386], ["Sb", 0.875, 0.125, 0.2386], ["Sb", 0.625, 0.875, 0.2386], ["Sb", 0.875, 0.625, 0.2386], ["In", 0.0, 0.25, 0.1909], ["In", 0.25, 0.0, 0.1909], ["In", 0.0, 0.75, 0.1909], ["In", 0.25, 0.5, 0.1909], ["In", 0.5, 0.25, 0.1909], ["In", 0.75, 0.0, 0.1909], ["In", 0.5, 0.75, 0.1909], ["In", 0.75, 0.5, 0.1909], ["Sb", 0.125, 0.125, 0.1432], ["Sb", 0.375, 0.375, 0.1432], ["Sb", 0.125, 0.625, 0.1432], ["Sb", 0.375, 0.875, 0.1432], ["Sb", 0.625, 0.125, 0.1432], ["Sb", 0.875, 0.375, 0.1432], ["Sb", 0.625, 0.625, 0.1432], ["Sb", 0.875, 0.875, 0.1432], ["In", 0.9995, 0.0021, 0.0916], ["In", 0.2442, 0.2548, 0.0963], ["In", 0.0073, 0.4927, 0.0957], ["In", 0.2494, 0.7564, 0.0909], ["In", 0.4964, 0.0025, 0.0978], ["In", 0.76, 0.2441, 0.0932], ["In", 0.4923, 0.5099, 0.0967], ["In", 0.7543, 0.7486, 0.0967], ["Sb", 0.1303, 0.3769, 0.0455], ["Sb", 0.3626, 0.1207, 0.05], ["Sb", 0.1246, 0.8844, 0.0395], ["Sb", 0.3794, 0.6295, 0.0442], ["Sb", 0.6261, 0.3845, 0.0542], ["Sb", 0.8965, 0.1427, 0.04], ["Sb", 0.6285, 0.882, 0.0543], ["Sb", 0.8869, 0.6269, 0.0514], ["In", 0.0239, 0.2783, 0.9801], ["In", 0.2169, 0.0507, 0.9933], ["In", 0.0068, 0.7329, 0.9959], ["In", 0.2584, 0.4948, 0.994], ["In", 0.4644, 0.2835, 0.0178], ["In", 0.7372, 0.0241, 0.0103], ["In", 0.5301, 0.7479, 0.003], ["In", 0.7384, 0.5259, 0.009], ["O", 0.3684, 0.3952, 0.894], ["O", 0.6301, 0.0992, 0.9055], ["Zn", 0.8087, 0.9506, 0.7316], ["Zn", 0.0254, 0.4588, 0.8529], ["O", 0.4387, 0.5323, 0.5271], ["O", 0.8431, 0.1609, 0.855], ["O", 0.427, 0.1377, 0.8549], ["O", 0.0899, 0.1698, 0.7517], ["Zn", 0.262, 0.3571, 0.7128], ["Zn", 0.8923, 0.5875, 0.626], ["Zn", 0.6725, 0.8765, 0.5417], ["O", 0.8858, 0.0085, 0.921], ["Zn", 0.8532, 0.4023, 0.9299], ["O", 0.9118, 0.9331, 0.8297], ["O", 0.5045, 0.9352, 0.8799], ["Zn", 0.1776, 0.0245, 0.5356], ["O", 0.2583, 0.7404, 0.8155], ["Zn", 0.2851, 0.8727, 0.593], ["Zn", 0.1793, 0.4002, 0.535], ["O", 0.9731, 0.7037, 0.5135], ["O", 0.2717, 0.3837, 0.5813], ["O", 0.2684, 0.588, 0.6092], ["O", 0.3627, 0.5835, 0.7754], ["O", 0.8966, 0.8464, 0.9814], ["O", 0.1009, 0.0472, 0.8735], ["O", 0.925, 0.9812, 0.5069], ["Zn", 0.4697, 0.7932, 0.8994], ["O", 0.5874, 0.7094, 0.7517], ["O", 0.4698, 0.106, 0.7544], ["Zn", 0.0427, 0.1941, 0.698], ["Ta", 0.5207, 0.4165, 0.692], ["Zn", 0.457, 0.898, 0.5421], ["Zn", 0.6157, 0.9364, 0.917], ["Zn", 0.2364, 0.1228, 0.7497], ["Zn", 0.7863, 0.0127, 0.8489], ["Zn", 0.2629, 0.125, 0.6659], ["Zn", 0.3373, 0.6036, 0.558], ["Ta", 0.6109, 0.2979, 0.5628], ["O", 0.5254, 0.2756, 0.9613], ["O", 0.6966, 0.7116, 0.8201], ["O", 0.7508, 0.9978, 0.5569], ["O", 0.4591, 0.7416, 0.8337], ["Zn", 0.0035, 0.4086, 0.579], ["O", 0.9444, 0.8295, 0.9004], ["Zn", 0.7752, 0.7582, 0.8643], ["O", 0.8704, 0.5016, 0.6714], ["Zn", 0.5453, 0.6461, 0.5438], ["O", 0.0732, 0.5583, 0.8895], ["Zn", 0.4284, 0.8905, 0.8322], ["O", 0.1418, 0.6327, 0.9756], ["Ta", 0.0379, 0.4519, 0.6769], ["Zn", 0.0525, 0.519, 0.9481], ["Zn", 0.4419, 0.0338, 0.6353], ["Zn", 0.2449, 0.4912, 0.9002], ["Zn", 0.1315, 0.6673, 0.8074], ["O", 0.7125, 0.8843, 0.7663], ["O", 0.0462, 0.7077, 0.5834], ["O", 0.6343, 0.8027, 0.647], ["Ta", 0.7883, 0.1967, 0.7227], ["O", 0.6234, 0.4505, 0.6501], ["Zn", 0.819, 0.5745, 0.7148], ["O", 0.4149, 0.325, 0.8133], ["Zn", 0.6145, 0.0181, 0.7744], ["O", 0.8876, 0.1702, 0.5392], ["Zn", 0.387, 0.3943, 0.543], ["O", 0.0332, 0.5074, 0.6239], ["Zn", 0.393, 0.1168, 0.5684], ["O", 0.5587, 0.7932, 0.5587], ["O", 0.7909, 0.5532, 0.7688], ["Ta", 0.6702, 0.6166, 0.9283], ["Zn", 0.8946, 0.6094, 0.8045], ["Zn", 0.6249, 0.2008, 0.6507], ["Zn", 0.3826, 0.908, 0.9583], ["Zn", 0.5254, 0.7695, 0.6125], ["O", 0.776, 0.935, 0.6777], ["Zn", 0.7654, 0.3968, 0.6454], ["Zn", 0.2275, 0.8471, 0.7701], ["Zn", 0.2853, 0.4401, 0.6306], ["O", 0.9322, 0.8739, 0.5773], ["O", 0.5227, 0.1744, 0.558], ["O", 0.7062, 0.087, 0.7345], ["O", 0.9644, 0.6572, 0.9426], ["O", 0.1082, 0.9436, 0.7946], ["Zn", 0.3333, 0.061, 0.8904], ["O", 0.2954, 0.7968, 0.9773], ["Zn", 0.2261, 0.8196, 0.8647], ["Zn", 0.6356, 0.0888, 0.5391], ["Zn", 0.632, 0.9537, 0.6654], ["O", 0.2959, 0.9455, 0.852], ["Zn", 0.5864, 0.6396, 0.8463], ["Zn", 0.8066, 0.458, 0.5515], ["Ta", 0.8293, 0.8735, 0.9357], ["O", 0.8805, 0.7362, 0.6246], ["O", 0.1569, 0.1845, 0.9686], ["O", 0.3639, 0.8149, 0.7413], ["Zn", 0.4345, 0.686, 0.7447], ["Zn", 0.7819, 0.7899, 0.661], ["O", 0.5086, 0.8459, 0.9547], ["O", 0.3825, 0.0365, 0.6863], ["Zn", 0.738, 0.2221, 0.8213], ["O", 0.742, 0.27, 0.6799], ["Zn", 0.1462, 0.2668, 0.7963], ["O", 0.0652, 0.4946, 0.5334], ["O", 0.5198, 0.2757, 0.6806], ["O", 0.9437, 0.9352, 0.7497], ["O", 0.7745, 0.2676, 0.929], ["O", 0.865, 0.3762, 0.5991], ["O", 0.5357, 0.9083, 0.7063], ["O", 0.8764, 0.3886, 0.5085], ["Ta", 0.4198, 0.9508, 0.7368], ["O", 0.6917, 0.5526, 0.8776], ["O", 0.2692, 0.1456, 0.5398], ["Zn", 0.952, 0.2618, 0.8612], ["Zn", 0.5543, 0.0694, 0.857], ["Zn", 0.1909, 0.0363, 0.8291], ["O", 0.059, 0.3259, 0.8331], ["O", 0.3316, 0.7457, 0.8976], ["Zn", 0.8453, 0.2303, 0.5923], ["O", 0.2605, 0.6498, 0.686], ["Zn", 0.8642, 0.1498, 0.9149], ["Zn", 0.4077, 0.1696, 0.7991], ["O", 0.0491, 0.7676, 0.8376], ["O", 0.7777, 0.7742, 0.5295], ["Zn", 0.1005, 0.6423, 0.5334], ["O", 0.2789, 0.9851, 0.752], ["Zn", 0.1197, 0.1559, 0.9089], ["Zn", 0.2539, 0.2907, 0.9451], ["O", 0.7129, 0.9372, 0.9595], ["Ta", 0.3672, 0.6458, 0.6519], ["Zn", 0.342, 0.2702, 0.8599], ["O", 0.1105, 0.1212, 0.4928], ["Zn", 0.0375, 0.1849, 0.5368], ["O", 0.1195, 0.1257, 0.6601], ["O", 0.4812, 0.6239, 0.5973], ["O", 0.1046, 0.7579, 0.7589], ["O", 0.5739, 0.9742, 0.515], ["O", 0.7654, 0.7323, 0.9248], ["Zn", 0.9894, 0.9633, 0.8807], ["O", 0.7562, 0.5028, 0.9495], ["Zn", 0.2298, 0.239, 0.5865], ["O", 0.2341, 0.8942, 0.5395], ["O", 0.3708, 0.3722, 0.9755], ["Zn", 0.0358, 0.0412, 0.7586], ["O", 0.5437, 0.5126, 0.9377], ["Ta", 0.0014, 0.6921, 0.8914], ["O", 0.0714, 0.7175, 0.6612], ["Zn", 0.8732, 0.0315, 0.6581], ["O", 0.49, 0.3653, 0.5809], ["Zn", 0.5323, 0.3903, 0.8406], ["O", 0.6665, 0.4279, 0.5522], ["Ta", 0.8963, 0.0142, 0.5576], ["O", 0.9875, 0.3296, 0.6923], ["O", 0.8886, 0.6524, 0.8591], ["O", 0.2097, 0.3852, 0.7658], ["O", 0.4823, 0.5349, 0.8382], ["O", 0.035, 0.5534, 0.8052], ["Zn", 0.3598, 0.4281, 0.7789], ["O", 0.904, 0.1264, 0.7048], ["O", 0.6748, 0.3625, 0.8222], ["O", 0.6434, 0.6464, 0.9842], ["O", 0.7695, 0.7137, 0.7115], ["O", 0.0513, 0.051, 0.5677], ["Ta", 0.9858, 0.8497, 0.7959], ["O", 0.6808, 0.2264, 0.5203], ["O", 0.9815, 0.9315, 0.6543], ["O", 0.178, 0.4202, 0.9437], ["O", 0.5725, 0.6945, 0.9009], ["O", 0.1386, 0.7566, 0.9072], ["O", 0.8831, 0.0968, 0.6097], ["O", 0.6927, 0.2587, 0.6048], ["O", 0.4002, 0.4116, 0.7239], ["O", 0.5831, 0.0688, 0.6395], ["O", 0.3082, 0.0197, 0.9444], ["Zn", 0.0803, 0.0338, 0.6221], ["O", 0.4103, 0.8552, 0.4915], ["O", 0.6694, 0.0847, 0.8209], ["Zn", 0.5803, 0.7637, 0.6975], ["Ta", 0.6438, 0.2126, 0.9365], ["O", 0.9591, 0.4185, 0.9671], ["O", 0.239, 0.6693, 0.5259], ["O", 0.7933, 0.2797, 0.7666], ["O", 0.4744, 0.6608, 0.6886], ["O", 0.0929, 0.2937, 0.5659], ["O", 0.6138, 0.6252, 0.4958], ["O", 0.8796, 0.751, 0.7819], ["Ta", 0.7212, 0.7432, 0.767], ["O", 0.326, 0.1624, 0.6179], ["Zn", 0.4364, 0.1772, 0.7077], ["O", 0.1783, 0.414, 0.6703], ["Ta", 0.8972, 0.7296, 0.5566], ["O", 0.4924, 0.9362, 0.7856], ["Ta", 0.2465, 0.7043, 0.9422], ["O", 0.2914, 0.3551, 0.5033], ["Ta", 0.0262, 0.8196, 0.6261], ["Zn", 0.7141, 0.4231, 0.7718], ["Zn", 0.1048, 0.4787, 0.7676], ["O", 0.9918, 0.2267, 0.9198], ["O", 0.2915, 0.2154, 0.7111], ["Ta", 0.4752, 0.3948, 0.9302], ["O", 0.6126, 0.4353, 0.7315], ["O", 0.6635, 0.1475, 0.9831], ["O", 0.8538, 0.5927, 0.57], ["O", 0.7413, 0.8975, 0.881], ["Ta", 0.3666, 0.6282, 0.8278], ["O", 0.8902, 0.4022, 0.8733], ["O", 0.3713, 0.7763, 0.6266], ["Zn", 0.1312, 0.625, 0.6196], ["O", 0.0572, 0.5422, 0.7185], ["O", 0.1501, 0.8881, 0.6161], ["O", 0.4032, 0.9693, 0.5868], ["Zn", 0.1321, 0.6883, 0.7117], ["O", 0.251, 0.163, 0.806], ["O", 0.5697, 0.3254, 0.8955], ["O", 0.4151, 0.4893, 0.653], ["Zn", 0.5309, 0.4892, 0.608], ["O", 0.263, 0.5519, 0.8507], ["Zn", 0.7583, 0.4393, 0.8583], ["O", 0.2598, 0.2048, 0.8986], ["O", 0.3164, 0.5776, 0.9426]]}, "structure_after_r2scan": {"lattice_angstrom": [[13.113, 0.0, 0.0], [0.0, 13.113, 0.0], [0.0, 0.0, 34.348]], "sites_fractional": [["In", 0.0097, 0.0195, 0.4607], ["In", 0.247, 0.2056, 0.483], ["In", 0.9883, 0.4631, 0.4784], ["In", 0.2589, 0.795, 0.4923], ["In", 0.4937, 0.9559, 0.4623], ["In", 0.809, 0.2475, 0.4902], ["In", 0.5043, 0.5235, 0.4696], ["In", 0.7296, 0.7068, 0.4739], ["Sb", 0.1342, 0.357, 0.4325], ["Sb", 0.3826, 0.117, 0.4292], ["Sb", 0.1306, 0.8669, 0.4305], ["Sb", 0.3552, 0.6387, 0.4318], ["Sb", 0.6321, 0.3681, 0.4379], ["Sb", 0.8681, 0.1393, 0.4235], ["Sb", 0.6392, 0.85, 0.422], ["Sb", 0.8803, 0.6067, 0.4311], ["In", 0.0058, 0.2587, 0.3798], ["In", 0.2499, 0.9979, 0.3818], ["In", 0.9974, 0.7447, 0.383], ["In", 0.2493, 0.4988, 0.384], ["In", 0.5078, 0.2585, 0.384], ["In", 0.7474, 0.9984, 0.3801], ["In", 0.4885, 0.737, 0.3802], ["In", 0.7412, 0.4911, 0.3833], ["Sb", 0.125, 0.125, 0.334], ["Sb", 0.375, 0.375, 0.334], ["Sb", 0.125, 0.625, 0.334], ["Sb", 0.375, 0.875, 0.334], ["Sb", 0.625, 0.125, 0.334], ["Sb", 0.875, 0.375, 0.334], ["Sb", 0.625, 0.625, 0.334], ["Sb", 0.875, 0.875, 0.334], ["In", 0.0, 0.0, 0.2863], ["In", 0.25, 0.25, 0.2863], ["In", 0.0, 0.5, 0.2863], ["In", 0.25, 0.75, 0.2863], ["In", 0.5, 0.0, 0.2863], ["In", 0.75, 0.25, 0.2863], ["In", 0.5, 0.5, 0.2863], ["In", 0.75, 0.75, 0.2863], ["Sb", 0.125, 0.375, 0.2386], ["Sb", 0.375, 0.125, 0.2386], ["Sb", 0.125, 0.875, 0.2386], ["Sb", 0.375, 0.625, 0.2386], ["Sb", 0.625, 0.375, 0.2386], ["Sb", 0.875, 0.125, 0.2386], ["Sb", 0.625, 0.875, 0.2386], ["Sb", 0.875, 0.625, 0.2386], ["In", 0.0, 0.25, 0.1909], ["In", 0.25, 0.0, 0.1909], ["In", 0.0, 0.75, 0.1909], ["In", 0.25, 0.5, 0.1909], ["In", 0.5, 0.25, 0.1909], ["In", 0.75, 0.0, 0.1909], ["In", 0.5, 0.75, 0.1909], ["In", 0.75, 0.5, 0.1909], ["Sb", 0.125, 0.125, 0.1432], ["Sb", 0.375, 0.375, 0.1432], ["Sb", 0.125, 0.625, 0.1432], ["Sb", 0.375, 0.875, 0.1432], ["Sb", 0.625, 0.125, 0.1432], ["Sb", 0.875, 0.375, 0.1432], ["Sb", 0.625, 0.625, 0.1432], ["Sb", 0.875, 0.875, 0.1432], ["In", 0.0011, 0.9996, 0.0916], ["In", 0.2449, 0.2533, 0.0966], ["In", 0.0087, 0.4909, 0.0963], ["In", 0.2497, 0.7548, 0.0908], ["In", 0.4977, 0.0004, 0.0979], ["In", 0.7593, 0.2436, 0.0938], ["In", 0.4935, 0.5083, 0.0968], ["In", 0.7543, 0.7483, 0.0976], ["Sb", 0.1265, 0.371, 0.0455], ["Sb", 0.3602, 0.1155, 0.0503], ["Sb", 0.1217, 0.8792, 0.0392], ["Sb", 0.3792, 0.6266, 0.0439], ["Sb", 0.6244, 0.38, 0.0534], ["Sb", 0.8937, 0.1397, 0.0401], ["Sb", 0.6272, 0.8773, 0.0541], ["Sb", 0.8831, 0.6219, 0.0526], ["In", 0.0152, 0.266, 0.982], ["In", 0.217, 0.0427, 0.9936], ["In", 0.9988, 0.7272, 0.9971], ["In", 0.2567, 0.4902, 0.9957], ["In", 0.4624, 0.2775, 0.0187], ["In", 0.7356, 0.019, 0.0104], ["In", 0.5275, 0.7454, 0.0027], ["In", 0.737, 0.5207, 0.0094], ["O", 0.3633, 0.389, 0.8955], ["O", 0.6232, 0.0902, 0.9065], ["Zn", 0.7961, 0.9458, 0.7325], ["Zn", 0.0177, 0.4506, 0.8537], ["O", 0.4358, 0.5293, 0.5275], ["O", 0.8368, 0.1524, 0.8552], ["O", 0.419, 0.1299, 0.8559], ["O", 0.0816, 0.1603, 0.7524], ["Zn", 0.2535, 0.3491, 0.7131], ["Zn", 0.8869, 0.5811, 0.6269], ["Zn", 0.6676, 0.8699, 0.5428], ["O", 0.8788, 0.001, 0.9221], ["Zn", 0.8503, 0.3934, 0.9306], ["O", 0.9024, 0.9255, 0.8311], ["O", 0.4979, 0.928, 0.8795], ["Zn", 0.173, 0.0197, 0.536], ["O", 0.2486, 0.7307, 0.8172], ["Zn", 0.2783, 0.8679, 0.5938], ["Zn", 0.1767, 0.3951, 0.5362], ["O", 0.9672, 0.6962, 0.5152], ["O", 0.2702, 0.3769, 0.582], ["O", 0.2608, 0.5806, 0.6102], ["O", 0.352, 0.5744, 0.774], ["O", 0.887, 0.8391, 0.9826], ["O", 0.0927, 0.0414, 0.8743], ["O", 0.9182, 0.9751, 0.5075], ["Zn", 0.4686, 0.7826, 0.8974], ["O", 0.5777, 0.7015, 0.7526], ["O", 0.4631, 0.0977, 0.7559], ["Zn", 0.035, 0.1875, 0.6987], ["Ta", 0.5137, 0.4082, 0.6926], ["Zn", 0.4523, 0.8925, 0.5433], ["Zn", 0.6053, 0.9284, 0.919], ["Zn", 0.2271, 0.1132, 0.7498], ["Zn", 0.7766, 0.0053, 0.85], ["Zn", 0.2569, 0.1171, 0.6668], ["Zn", 0.3332, 0.5991, 0.559], ["Ta", 0.6085, 0.2909, 0.563], ["O", 0.519, 0.2664, 0.9617], ["O", 0.6882, 0.7015, 0.8206], ["O", 0.7465, 0.9904, 0.5594], ["O", 0.444, 0.7332, 0.8377], ["Zn", 0.9996, 0.4039, 0.5793], ["O", 0.939, 0.8221, 0.9021], ["Zn", 0.7663, 0.7512, 0.865], ["O", 0.8634, 0.4944, 0.6723], ["Zn", 0.5385, 0.6432, 0.5436], ["O", 0.0643, 0.5491, 0.8907], ["Zn", 0.4185, 0.8852, 0.8327], ["O", 0.1329, 0.6263, 0.9777], ["Ta", 0.0282, 0.4446, 0.678], ["Zn", 0.0466, 0.511, 0.9499], ["Zn", 0.4339, 0.0305, 0.636], ["Zn", 0.2401, 0.4859, 0.9021], ["Zn", 0.1203, 0.6615, 0.8076], ["O", 0.7008, 0.8785, 0.7673], ["O", 0.0409, 0.7034, 0.5848], ["O", 0.6265, 0.7939, 0.648], ["Ta", 0.782, 0.1901, 0.7233], ["O", 0.616, 0.4441, 0.6506], ["Zn", 0.8107, 0.5662, 0.7161], ["O", 0.407, 0.3156, 0.8143], ["Zn", 0.6016, 0.0159, 0.7748], ["O", 0.8824, 0.1643, 0.5398], ["Zn", 0.3847, 0.3894, 0.5427], ["O", 0.0271, 0.5013, 0.6251], ["Zn", 0.3897, 0.1102, 0.5685], ["O", 0.5531, 0.7868, 0.5603], ["O", 0.7869, 0.539, 0.7699], ["Ta", 0.6647, 0.6069, 0.9292], ["Zn", 0.8848, 0.6012, 0.8057], ["Zn", 0.62, 0.194, 0.651], ["Zn", 0.3671, 0.8864, 0.9531], ["Zn", 0.5172, 0.7619, 0.6136], ["O", 0.7666, 0.9274, 0.6784], ["Zn", 0.758, 0.3895, 0.6451], ["Zn", 0.2178, 0.8395, 0.771], ["Zn", 0.2757, 0.433, 0.6316], ["O", 0.9273, 0.8683, 0.5785], ["O", 0.5201, 0.167, 0.5598], ["O", 0.6991, 0.0805, 0.7352], ["O", 0.9568, 0.6502, 0.9439], ["O", 0.0966, 0.9365, 0.7947], ["Zn", 0.3239, 0.0532, 0.8907], ["O", 0.2824, 0.7884, 0.984], ["Zn", 0.222, 0.8122, 0.8666], ["Zn", 0.6328, 0.0812, 0.5398], ["Zn", 0.6224, 0.9446, 0.6659], ["O", 0.2864, 0.9394, 0.8513], ["Zn", 0.5835, 0.6227, 0.8465], ["Zn", 0.8045, 0.4528, 0.5513], ["Ta", 0.8215, 0.8653, 0.9364], ["O", 0.8738, 0.7296, 0.6255], ["O", 0.1515, 0.1763, 0.97], ["O", 0.354, 0.8053, 0.7414], ["Zn", 0.4252, 0.6763, 0.7436], ["Zn", 0.7742, 0.7822, 0.6614], ["O", 0.5029, 0.8389, 0.9543], ["O", 0.3758, 0.0295, 0.6876], ["Zn", 0.7308, 0.2126, 0.8216], ["O", 0.7347, 0.2639, 0.681], ["Zn", 0.1399, 0.2581, 0.797], ["O", 0.063, 0.4897, 0.5345], ["O", 0.5134, 0.2674, 0.6812], ["O", 0.9303, 0.9278, 0.7509], ["O", 0.7686, 0.2597, 0.9294], ["O", 0.8616, 0.3701, 0.6], ["O", 0.5265, 0.8983, 0.7067], ["O", 0.878, 0.3819, 0.5097], ["Ta", 0.4107, 0.9406, 0.737], ["O", 0.685, 0.5388, 0.8788], ["O", 0.2661, 0.1405, 0.5404], ["Zn", 0.9467, 0.2524, 0.8618], ["Zn", 0.5468, 0.0616, 0.8582], ["Zn", 0.1798, 0.0283, 0.8291], ["O", 0.0533, 0.3178, 0.8338], ["O", 0.3245, 0.771, 0.9072], ["Zn", 0.8425, 0.2246, 0.5925], ["O", 0.2526, 0.6417, 0.687], ["Zn", 0.8576, 0.1419, 0.9155], ["Zn", 0.3973, 0.1597, 0.8003], ["O", 0.0379, 0.76, 0.8382], ["O", 0.7729, 0.7688, 0.5309], ["Zn", 0.0961, 0.6389, 0.5346], ["O", 0.2699, 0.9756, 0.7522], ["Zn", 0.1147, 0.1489, 0.9102], ["Zn", 0.2465, 0.2846, 0.9473], ["O", 0.7065, 0.9306, 0.9603], ["Ta", 0.3583, 0.6389, 0.6524], ["Zn", 0.3382, 0.2636, 0.8621], ["O", 0.1066, 0.1154, 0.4942], ["Zn", 0.0322, 0.1803, 0.5376], ["O", 0.1138, 0.1177, 0.6619], ["O", 0.472, 0.6178, 0.5983], ["O", 0.0961, 0.7504, 0.7595], ["O", 0.5702, 0.9668, 0.5164], ["O", 0.758, 0.7248, 0.9252], ["Zn", 0.982, 0.9562, 0.8818], ["O", 0.7544, 0.496, 0.9498], ["Zn", 0.2278, 0.2329, 0.5864], ["O", 0.229, 0.8892, 0.5404], ["O", 0.3667, 0.3663, 0.977], ["Zn", 0.023, 0.0335, 0.7582], ["O", 0.5393, 0.5048, 0.9402], ["Ta", 0.9937, 0.6835, 0.8926], ["O", 0.0635, 0.7117, 0.6622], ["Zn", 0.863, 0.0236, 0.6585], ["O", 0.488, 0.3604, 0.5802], ["Zn", 0.5253, 0.3799, 0.8412], ["O", 0.6659, 0.4173, 0.5496], ["Ta", 0.8915, 0.0088, 0.5581], ["O", 0.9792, 0.3225, 0.6946], ["O", 0.8798, 0.6455, 0.8602], ["O", 0.2023, 0.377, 0.7666], ["O", 0.4765, 0.5253, 0.8362], ["O", 0.027, 0.5456, 0.8062], ["Zn", 0.353, 0.417, 0.779], ["O", 0.897, 0.1185, 0.7056], ["O", 0.6666, 0.3513, 0.8227], ["O", 0.6402, 0.64, 0.9849], ["O", 0.7601, 0.7051, 0.7128], ["O", 0.0461, 0.0447, 0.5683], ["Ta", 0.9751, 0.8428, 0.797], ["O", 0.6769, 0.2164, 0.5206], ["O", 0.9742, 0.9267, 0.6552], ["O", 0.1757, 0.4168, 0.9458], ["O", 0.5681, 0.6821, 0.9001], ["O", 0.1324, 0.7452, 0.9075], ["O", 0.8811, 0.0919, 0.6109], ["O", 0.6892, 0.2552, 0.6059], ["O", 0.393, 0.401, 0.7244], ["O", 0.5754, 0.0624, 0.6414], ["O", 0.2983, 0.007, 0.9434], ["Zn", 0.0692, 0.0322, 0.6229], ["O", 0.4061, 0.8503, 0.4927], ["O", 0.6605, 0.0772, 0.8215], ["Zn", 0.5735, 0.7535, 0.6983], ["Ta", 0.638, 0.2044, 0.937], ["O", 0.9547, 0.4084, 0.9686], ["O", 0.235, 0.6664, 0.5276], ["O", 0.7885, 0.2703, 0.7678], ["O", 0.4681, 0.6505, 0.6887], ["O", 0.0894, 0.2882, 0.5668], ["O", 0.6117, 0.6227, 0.4964], ["O", 0.869, 0.7431, 0.7827], ["Ta", 0.7115, 0.7383, 0.7677], ["O", 0.3212, 0.1535, 0.6188], ["Zn", 0.4305, 0.1702, 0.709], ["O", 0.1691, 0.4056, 0.6711], ["Ta", 0.8912, 0.7235, 0.5582], ["O", 0.4832, 0.9262, 0.7857], ["Ta", 0.2367, 0.7012, 0.9461], ["O", 0.288, 0.3504, 0.5041], ["Ta", 0.0214, 0.8156, 0.6271], ["Zn", 0.7075, 0.4124, 0.7724], ["Zn", 0.0961, 0.4693, 0.7691], ["O", 0.9855, 0.2182, 0.9207], ["O", 0.285, 0.2073, 0.7123], ["Ta", 0.47, 0.3875, 0.9317], ["O", 0.6052, 0.4265, 0.7322], ["O", 0.6584, 0.1413, 0.9841], ["O", 0.8479, 0.586, 0.5714], ["O", 0.733, 0.8899, 0.882], ["Ta", 0.3592, 0.6181, 0.8263], ["O", 0.884, 0.3918, 0.874], ["O", 0.3637, 0.7698, 0.628], ["Zn", 0.1238, 0.6189, 0.6206], ["O", 0.0494, 0.5336, 0.7197], ["O", 0.1451, 0.8833, 0.618], ["O", 0.3975, 0.9627, 0.5879], ["Zn", 0.1233, 0.6801, 0.7125], ["O", 0.2426, 0.153, 0.806], ["O", 0.5637, 0.3184, 0.8964], ["O", 0.4073, 0.4811, 0.6538], ["Zn", 0.521, 0.4832, 0.6092], ["O", 0.2615, 0.5449, 0.8528], ["Zn", 0.7504, 0.4245, 0.86], ["O", 0.2537, 0.1997, 0.9003], ["O", 0.3099, 0.5784, 0.9427]]}, "definitions": "The barrier for holes is the channel's valence edge less the insulator's, and that for electrons is the insulator's conduction edge less the channel's. By our own rule, the glass's valence edge passes over one filled level for every 20 anions, which in oxides usually puts it 0.2 to 0.7 eV under the highest, and with nitrogen can put it further. Its conduction edge passes over up to as many empty levels that are spread over fewer than ten atoms.", "notes_on_the_results": {"caveats": ["The channel has next to no gap in this calculation, and any that the real one has would lower the barrier for electrons."]}, "run_times": ["r²SCAN and HSE06 on the channel's crystal in our DFT code (8 atoms): 59 s on 16 vCPUs (AMD EPYC).", "melt, quench and vibrations of the glass with PET-MAD, 6 runs (115 atoms): 2,824 to 3,117 s each on 4 vCPUs (AMD EPYC).", "r²SCAN relaxation of the glass in our DFT code, 6 runs (115 atoms): 147 to 1,244 s each on 16 vCPUs (AMD EPYC, Intel Xeon).", "levels of the glass in our DFT code, once with HSE06 and twice with dielectric-dependent PBE0, 6 runs (115 atoms): 307 to 850 s each on 16 vCPUs (AMD EPYC, Intel Xeon).", "melt and quench of the insulator on the channel with PET-MAD, 10 runs (307 atoms): 701 to 1,965 s each on 16 vCPUs (AMD EPYC, Intel Xeon).", "r²SCAN relaxation of the stack in our DFT code, 10 runs (307 atoms): 619 to 1,756 s each on 16 vCPUs (AMD EPYC, Intel Xeon)."]}